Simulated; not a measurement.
{"formula": "PbHgTc2O8", "space_group": "R-3m", "property": "Bader charges", "method": {"name": "r²SCAN, with Bader's analysis of the density", "program": "our DFT code", "known_error": "In our tests on over 100 crystals, our DFT code's and VASP's mean charges of an element differed by 0.01 e in the median, and by about 0.3 e at most, in perchlorates, where our DFT code's match a calculation with all the electrons."}, "notes": ["A Bader charge is not an oxidation state: in a salt it's usually smaller, and in an alloy it also counts how the atoms share the space.", "Our own script averages the atoms' charges, and gives any maximum of the density on a bond between two like atoms of a non-metal or metalloid to those atoms.", "The values leave out spin–orbit coupling.", "The remaining notes are on the crystal's structure and ground state.", "With spin–orbit coupling a gap in r²SCAN is usually too narrow, so it needn't be nearer the real one than the gap without."], "caution": "The crystal's structure or ground state is in some doubt; see the notes after the results.", "values": {"mean_charges_e": {"Pb": 1.6, "Hg": 0.14, "Tc": 2.57, "O": -0.86}, "mean_basin_volumes_Å3": {"Pb": 21.6, "Hg": 41.6, "Tc": 11.1, "O": 17.7}}, "structure": {"cell": {"a": 6.134, "c": 21.549}, "sites": [["Pb", "3a", 0, 0, 0], ["Hg", "3b", 0, 0, 0.5], ["Tc", "6c", 0, 0, 0.2781], ["O", "6c", 0, 0, 0.357], ["O", "18h", 0.1549, 0.8451, 0.7458]], "relaxed_in": "r²SCAN", "starting_structure": "a calculated one from the Alexandria database"}, "ground_state": {"method": "r²SCAN", "program": "our DFT code", "energy_above_hull_meV_per_atom": 83, "magnetic_order": "none"}, "notes_on_the_results": {"notes": ["The basins leave out 3% of the cell, where the density is under 0.001 electrons per bohr³.", "The remaining notes are on the crystal's structure and ground state.", "The crystal's relaxation began in space group C2/m with 12 atoms in the primitive cell, and ended within 0.03 Å of the higher symmetry of space group R-3m.", "Started from a learned potential's guess instead, DFT relaxes the crystal into another form, with space group C2/m and 22.47 Å³ per atom, which is 28 meV per atom lower, and which the energy above the hull doesn't count.", "At its size, the gap in r²SCAN is typically 20 to 40% too narrow, by our tests, and can be under half the real one."]}, "run_times": {"this_property": ["Our DFT code, r²SCAN single point with Bader charges (12 atoms, 180 k-points): 35 s on 4 vCPUs (Intel Xeon)."]}}